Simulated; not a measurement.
{"formula": "TiTaNi3", "space_group": "C2/m", "property": "plasma frequency and Fermi velocity", "method": {"name": "r²SCAN", "program": "The DFT code and BoltzTraP2 26.3.1", "known_error": "In our tests on 28 metals, its plasma frequencies missed the measured ones by 13% in the median and were mostly too high, most of all in the magnets Fe and FeSn, at 1.7 and 2.6 times the measured."}, "notes": ["BoltzTraP2 interpolated the bands from 1101 irreducible k-points. The sums over the Fermi surface are at 300 K, without spin–orbit coupling. The plasma frequency is Drude's, unscreened. All electrons are taken to have one mean free path λ, which isn't calculated. Correlations that make electrons heavier are left out.", "These are the figures of the magnetic order that is given, and can change much with that order."], "caution": "The crystal's structure or ground state is in some doubt; see the notes after the results.", "values": {"plasma_frequency_eV": 2.74, "rms_fermi_velocity_1e5_m_per_s": 2.62, "resistivity_times_mean_free_path_1e-16_ohm_m2": 20.1, "lowest_plasma_frequency_eV": 2.4, "highest_plasma_frequency_eV": 2.9, "resistivity_times_mean_free_path_along_best_axis_1e-16_ohm_m2": 17.7, "resistivity_times_mean_free_path_along_worst_axis_1e-16_ohm_m2": 27.2}, "structure": {"cell": {"a": 13.46, "b": 4.4, "c": 4.439, "beta": 91.14}, "sites": [["Ti", "4i", 0.137, 0, 0.2488], ["Ta", "4i", 0.3567, 0, 0.2361], ["Ni", "4i", 0.0517, 0, 0.7461], ["Ni", "4i", 0.2513, 0, 0.7096], ["Ni", "4i", 0.4507, 0, 0.7431]], "relaxed_in": "r²SCAN", "starting_structure": "a calculated one from the Alexandria database"}, "ground_state": {"method": "r²SCAN", "program": "dft", "energy_above_hull_meV_per_atom": 77, "magnetic_order": "antiferromagnetic"}, "notes_on_the_results": {"notes": ["The plasma frequency is 2.90 eV along b, 2.89 along c and 2.40 along a, with a root mean square of 2.74. On their own k-mesh, these sums have 0.55 states per eV and atom at the Fermi level.", "The resistivity times λ is 17.7 × 10⁻¹⁶ Ω m² along c, 18.0 along b and 27.2 along a, with a harmonic mean of 20.1.", "The remaining notes are on the crystal's structure and ground state.", "Only some starts reach its moments, and DFT often gives such a metal moments that the real one lacks, so this one's may not be real."]}, "run_times": {"this_property": ["r²SCAN single point with band energies, 7 runs (10 atoms, 672 k-points, spin-polarised): from 57 s (bands at 367 k-points) to 2.3 min (bands at 408 k-points) on 16 vCPUs, summing to 11 min.", "BoltzTraP2, band interpolation and Boltzmann transport, 3 runs (10 atoms): from 4 s (12 bands, 164 irreducible k-points) to 8 s (14 bands, 1,101 irreducible k-points) on 4 vCPUs (AMD EPYC), summing to 17 s.", "Together these used 2.9 vCPU-hours."]}}